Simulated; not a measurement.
{"formula": "Nb12ZnGa3", "space_group": "Pmmm", "property": "plasma frequency and Fermi velocity", "method": {"name": "r²SCAN", "program": "The DFT code and BoltzTraP2 26.3.1", "known_error": "In our tests on 28 metals, its plasma frequencies missed the measured ones by 13% in the median and were mostly too high, most of all in the magnets Fe and FeSn, at 1.7 and 2.6 times the measured."}, "notes": ["BoltzTraP2 interpolated the bands from 6156 irreducible k-points. The sums over the Fermi surface are at 300 K, without spin–orbit coupling. The plasma frequency is Drude's, unscreened. All electrons are taken to have one mean free path λ, which isn't calculated. Correlations that make electrons heavier are left out."], "values": {"plasma_frequency_eV": 3.84, "rms_fermi_velocity_1e5_m_per_s": 2.72, "resistivity_times_mean_free_path_1e-16_ohm_m2": 9.88, "lowest_plasma_frequency_eV": 3.72, "highest_plasma_frequency_eV": 3.91, "resistivity_times_mean_free_path_along_best_axis_1e-16_ohm_m2": 9.62, "resistivity_times_mean_free_path_along_worst_axis_1e-16_ohm_m2": 10.3}, "structure": {"cell": {"a": 5.158, "b": 5.158, "c": 10.315}, "sites": [["Nb", "2i", 0.2521, 0, 0], ["Nb", "2j", 0.2488, 0, 0.5], ["Nb", "2r", 0, 0.5, 0.1235], ["Nb", "2r", 0, 0.5, 0.3739], ["Nb", "4v", 0.5, 0.2502, 0.2496], ["Zn", "1f", 0.5, 0.5, 0], ["Ga", "1h", 0.5, 0.5, 0.5], ["Ga", "2q", 0, 0, 0.2507]], "relaxed_in": "r²SCAN", "starting_structure": "a calculated one from the Alexandria database"}, "ground_state": {"method": "r²SCAN", "program": "dft", "energy_above_hull_meV_per_atom": 52, "magnetic_order": "none"}, "notes_on_the_results": {"notes": ["The plasma frequency is 3.91 eV along b, 3.89 along a and 3.72 along c, with a root mean square of 3.84. On their own k-mesh, these sums have 1.31 states per eV and atom at the Fermi level.", "The resistivity times λ is 9.62 × 10⁻¹⁶ Ω m² along b, 9.71 along a and 10.3 along c, with a harmonic mean of 9.88."]}, "run_times": {"this_property": ["r²SCAN single point with band energies, 18 runs (16 atoms, 180 k-points): from 17 s (bands at 64 k-points) to 1.7 min (bands at 782 k-points) on 16 vCPUs, summing to 12 min.", "BoltzTraP2, band interpolation and Boltzmann transport, 5 runs (16 atoms, 14 bands): from 3 s (64 irreducible k-points) to 38 s (2,347 irreducible k-points) on 4 vCPUs (AMD EPYC), summing to 55 s.", "BoltzTraP2, band interpolation and Boltzmann transport (16 atoms, 14 bands, 6,156 irreducible k-points): 2.5 min on 32 vCPUs (AMD EPYC).", "Together these used 4.7 vCPU-hours."]}}